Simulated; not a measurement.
{"formula": "Sr2PdAgP2", "space_group": "P-6m2", "property": "relaxed structure and formation energy", "method": {"name": "r²SCAN", "program": "dft", "known_error": "On compounds other than oxides and halides in our tests, it missed measured formation enthalpies by 0.06 eV per atom and volumes by 1.6% on average. Its competing phases and elements may have used one too. Put on one zero, their energies agreed within 0.13 meV per atom in nine of ten, but about one magnetic run in fifty ended in another state."}, "notes": ["A learned potential took the relaxation's first steps, and DFT finished it. No distortion of lower symmetry was looked for, except any that an order of spins or orbitals brings, so the crystal may be unstable against one.", "The hull is built from a list of measured and predicted phases of these elements, in the same method. Most of those were relaxed by a learned potential and then loosely by DFT, which in a few left the potential's cell as it was.", "In our tests the cohesive energies of 22 transition metals missed by 0.4 eV per atom on average, and a compound carries its elements' errors in proportion.", "The states at the Fermi level are averaged over about 0.1 eV.", "A label such as P1 counts that element's sites, in the structure's order.", "Our list of phases has no other structure of this formula, so none was compared."], "structure": {"cell": {"a": 4.255, "c": 8.682}, "sites": [["Sr", "2g", 0, 0, 0.2427], ["Pd", "1c", "1/3", "2/3", 0], ["Ag", "1f", "2/3", "1/3", 0.5], ["P", "1d", "1/3", "2/3", 0.5], ["P", "1e", "2/3", "1/3", 0]], "relaxed_in": "r²SCAN", "before_relaxation": {"source": "a calculated one from the Open Quantum Materials Database", "space_group": "P-6m2", "cell": {"a": 4.266, "c": 8.749}, "sites": [["Sr", "2g", 0, 0, 0.241], ["Pd", "1c", "1/3", "2/3", 0], ["Ag", "1f", "2/3", "1/3", 0.5], ["P", "1d", "1/3", "2/3", 0.5], ["P", "1e", "2/3", "1/3", 0]]}}, "values": {"formation_energy_eV_per_atom": -0.996, "energy_above_hull_meV_per_atom": 8, "cohesive_energy_eV_per_atom": 3.88, "band_gap_eV": 0.0, "states_at_fermi_level_per_eV_per_atom": 0.2, "unenhanced_sommerfeld_coefficient_mJ_per_K2_per_mol_of_atoms": 0.47, "density_g_per_cm3": 5.51, "volume_Å3_per_atom": 22.69, "magnetic_order": "none", "dimensions_of_bonding": 3, "is_polar": false, "nearest_neighbours_Å": {"Ag–P": 2.46, "Pd–P": 2.46, "Sr–Pd": 3.24}, "neighbours": {"Sr": "3 Pd at 3.24 Å, 6 P (3 at 3.24 and 3 at 3.32 Å) and 3 Ag at 3.32 Å [SrP₆ octahedron, angles 80 to 99°]", "Pd": "3 P at 2.46 Å and 6 Sr at 3.24 Å [PdP₃ trigonal plane]", "Ag": "3 P at 2.46 Å and 6 Sr at 3.32 Å [AgP₃ trigonal plane]", "P1": "3 Ag at 2.46 Å and 6 Sr at 3.32 Å", "P2": "3 Pd at 2.46 Å and 6 Sr at 3.24 Å"}, "lowest_mixture_of_other_formulas": [{"formula": "SrAgP", "space_group": "P6_3/mmc", "share_of_atoms": 0.5, "formation_energy_eV_per_atom": -0.89, "structure_is_from": "the Materials Project"}, {"formula": "SrPdP", "space_group": "P6_3/mmc", "share_of_atoms": 0.5, "formation_energy_eV_per_atom": -1.117, "structure_is_by_analogy": true}], "energy_above_that_mixture_meV_per_atom": 8}, "notes_on_the_results": {"notes": ["Through its 6 P, Sr shares faces with 2 Sr, edges with 6 Sr, 3 Pd and 3 Ag, and corners with 12 Sr (Sr–P–Sr 135 to 137°), 3 Pd and 3 Ag. Through its 3 P, Pd shares edges with 6 Sr, and corners with 6 Sr and 6 Pd (Pd–P–Pd 120°). Through its 3 P, Ag shares edges with 6 Sr, and corners with 6 Sr and 6 Ag (Ag–P–Ag 120°).", "The formation energy is relative to fcc Sr (ferromagnetic in r²SCAN, unlike the real metal; the moments lower that metal by about 8 meV per Sr atom), fcc Pd (ferromagnetic in r²SCAN, unlike the real metal; the moments lower that metal by about 10 meV per Pd atom), fcc Ag and black P (measured enthalpies usually start from red P or else from white P, which lies higher).", "No lower state came from starting with parallel spins."]}, "run_times": {"relaxation_and_ground_state": ["The learned potential PET-MAD, first guess at the structure, which DFT may not use (6 atoms): 21 s on 4 vCPUs (AMD EPYC).", "r²SCAN single point, 5 runs (6 atoms): from 6 s (256 k-points, light settings) to 18 s (864 k-points) on 4 vCPUs (AMD EPYC), summing to 58 s.", "r²SCAN relaxation (6 atoms, 405 k-points, 5 steps): 16 s on 4 vCPUs (AMD EPYC).", "r²SCAN single point with band energies (6 atoms, 405 k-points, bands at 158 k-points): 32 s on 4 vCPUs (AMD EPYC).", "Together these used 8.5 vCPU-minutes."]}}